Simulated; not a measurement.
{"formula": "HgAuBr4", "space_group": "C2/c", "property": "magnetic ground state among collinear orders", "method": {"name": "r²SCAN+rVV10", "program": "dft", "known_error": "On insulators without a U in our tests, it told rightly whether a magnet has a net moment or is an antiferromagnet in 124 of 135, missed measured ordered moments by 0.4 μB on average, and gave an order to 9 of 22 that really have none. Its competing phases and elements may have used any of our builds. Put on one zero, their energies agreed within 0.13 meV per atom in nine of ten, but about one magnetic run in fifty ended in another state."}, "notes": ["The moments are spins alone, and a site's is that within a sphere whose radius is about 0.4 of its atom's shortest bond.", "A label such as Br1 counts that element's sites, in the structure's order.", "The values with spin–orbit coupling rest on a further run, with no atom moved and the spins started along c. All the others leave it out.", "Without a U, the gap in r²SCAN+rVV10 of a compound with moments on an open d shell can be several times too narrow."], "caution": "Some of these results are doubtful; see the notes after them.", "values": {"magnetic_order": "antiferromagnetic", "kind_of_order_is_decided_in_this_method": true, "net_moment_μB_per_formula_unit": 0.0, "site_moments_μB": {"Au": [0.36, -0.36], "Br1": [0.11, -0.11], "Br2": [0.1, -0.1]}, "with_spin_orbit": {"sizes_of_spin_moments_μB": {"Au": 0.37}}, "without_it_on_the_same_k_points": {"sizes_of_spin_moments_μB": {"Au": 0.36}}, "list_of_orders": [{"order": "the ground state's order (spins opposed in half of the Au–Au pairs at 4.21 Å and none at 6.48 Å)", "energy_meV_per_magnetic_atom": -20}, {"order": "spins opposed in all of the Au–Au pairs at 4.21 Å and half at 6.48 Å", "energy_meV_per_magnetic_atom": -19.8}, {"order": "spins opposed in none of the Au–Au pairs at 4.21 Å and half at 6.48 Å", "energy_meV_per_magnetic_atom": -19.4}, {"order": "spins opposed in half of the Au–Au pairs at 4.21 Å and all at 6.48 Å", "energy_meV_per_magnetic_atom": -19.2}, {"order": "parallel spins", "energy_meV_per_magnetic_atom": 0}]}, "structure": {"cell": {"a": 7.717, "b": 14.612, "c": 7.426, "beta": 121.42}, "sites": [["Hg", "4e", 0, 0.0767, 0.25], ["Au", "4e", 0, 0.5683, 0.25], ["Br", "8f", 0.2332, 0.307, 0.7512], ["Br", "8f", 0.2511, 0.0571, 0.7279]], "relaxed_in": "r²SCAN+rVV10", "starting_structure": "a calculated one from the Alexandria database"}, "ground_state": {"method": "r²SCAN+rVV10", "program": "dft", "energy_above_hull_meV_per_atom": 42}, "notes_on_the_results": {"notes": ["By their coarse meshes of k-points, the list's energies can be several meV off.", "Spins are opposed in half of the Au–Au pairs at 4.22 Å. The spins form (1 1 −1) layers 2.2 to 3.8 Å apart, two up and two down.", "This is the lowest state found from 15 collinear starts. The list's distances and energies, per Au, are from rougher runs with fewer k-points, on the structure relaxed from parallel spins. With the two compared states relaxed and with the full k-points, this state lies 21 meV per Au below parallel spins. The list leaves out further states, from −8.5 up.", "In its magnetic order, a distortion strains the crystal by up to 0.8% and shifts atoms by up to 0.03 Å, which is averaged out in the structure that is given."]}}